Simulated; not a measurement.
{"formula": "YSc2N3", "space_group": "P-3m1", "property": "point defect", "of": {"defect": "Sc on Y's site"}, "method": {"name": "HSE06 supercell at one k-point, with the atoms held where r²SCAN left them after a search in PBEsol, and corrected for its size", "program": "VASP 6.6.1, with our DFT code for the band gap and the permittivities, and pydefect 0.10.1 for the correction"}, "notes": ["VASP then ran HSE06 on one of the defect's structures and on the perfect cell, with the atoms held. Those are the states that were stable in r²SCAN or might become so, with any other spin that lay lowest in PBEsol but that neither of the two could hold, and the hybrid hasn't tested any other charge. The valence-band top is the perfect cell's highest level, moved by r²SCAN's step from its k-point to the true top, and the gap of 0.9 eV is HSE06's by our DFT code.", "Where Sc has a partly filled d or f shell, its levels are less sure, since its structures and spins come from semilocal functionals, and a hybrid too can misplace such a shell.", "An electron that might trap itself beside it wasn't sought. Only the nearest neighbours are listed, so longer bonds may be left out."], "caution": "The crystal's structure or ground state is in some doubt; see the notes after the results.", "structure": {"cell": {"a": 3.278, "c": 8.029}, "sites": [["Y", "1a", 0, 0, 0], ["Sc", "2d", "1/3", "2/3", 0.3404], ["N", "1b", 0, 0, 0.5], ["N", "2d", "1/3", "2/3", 0.8198]], "relaxed_in": "r²SCAN", "starting_structure": "a calculated one from the Open Quantum Materials Database"}, "values": {"host_band_gap_eV": 0.91, "stable_charges": [0], "transition_levels": []}, "ground_state": {"method": "r²SCAN", "program": "our DFT code", "energy_above_hull_meV_per_atom": 54, "magnetic_order": "none"}, "notes_on_the_results": {"notes": ["Charges from +2 to −2 were calculated, in a supercell of 54 atoms whose images lie 9.8 Å apart. There, at one mean-value k-point, away from Γ, VASP relaxed 15 defect structures with PBEsol, and then, with r²SCAN, the best at each charge that the defect held. A relaxation stops, often at its first step in the second functional, once it is predicted to gain under 4 meV more in the first or 8 meV in the second, and that gain is counted. One that runs out of steps may have up to 50 meV left. The size correction (after Kumagai and Oba) uses a static permittivity of 59.", "The defect is neutral at every Fermi level, with no level found in the gap. No positive state was found to be stable in the gap. No negative state was found to be stable in the gap.", "Counting from the valence-band top, the study from r²SCAN's energies, in the same gap, has no level in the gap.", "At a charge of 0, it has 6 N at 2.31 Å, where Y had 6 N at 2.38 Å.", "The remaining notes are on the crystal's structure and ground state.", "In r²SCAN, a gap as narrow as this crystal's is often half the real one, or less."], "on_the_method": {"known_error": "This sort of defect wasn't checked systematically, but donors' levels deeper than 0.1 eV were 0.3 eV from measured ones on average, and anion vacancies' 0.5 eV."}}, "run_times": {"this_property": ["Our DFT code, r²SCAN single point (6 atoms, 144 k-points): 7 s on 4 vCPUs (Intel Xeon Platinum 8488C).", "Our DFT code, HSE06 single point with band energies (6 atoms, 243 k-points, bands at 1 k-point): 19 s on 16 vCPUs (AMD EPYC).", "Our DFT code, r²SCAN single point with band energies (6 atoms, 243 k-points, bands at 4 k-points): 4 s on 4 vCPUs (Intel Xeon 6975P-C).", "Our DFT code, r²SCAN DFPT Γ-point phonons, permittivity and Born charges with their ground state (6 atoms, 400 k-points, 1,176-point k-mesh for the density and further k-points of its own for the field's response): 26 s on 16 vCPUs (AMD EPYC).", "pydefect, finite-size charge corrections, 13 runs: 2 to 4 s each on 4 vCPUs (Intel Xeon), summing to 31 s.", "Its runs, timed or not, include those on the perfect crystal, and the semilocal search for the defect's structures."]}}